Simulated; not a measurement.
{"formula": "CaCoAs2", "space_group": "P4/nmm", "property": "magnetic ground state among collinear orders", "method": {"name": "r²SCAN", "program": "dft", "known_error": "On metals of V to Ni other than oxides and halides in our tests, it told rightly whether a magnet has a net moment or is an antiferromagnet in 82 of 96, made strong magnets' net moments 14% too large on average, and gave moments to 13 of 22 that have no magnetic order. Its competing phases and elements may have used any of our builds. Put on one zero, their energies agreed within 0.13 meV per atom in nine of ten, but about one magnetic run in fifty ended in another state."}, "notes": ["The moments are spins alone, and a site's is that within a sphere whose radius is about 0.4 of its atom's shortest bond.", "r²SCAN puts the magnetic metals Cr, Fe and Co too low in energy beside many of their compounds, so one that has been made can seem unstable, most of all where that element is among its competing phases.", "Plain r²SCAN's moments in the antiferromagnetic metals that we tested were about right where the measured ones are large, but 1 to 2 μB too high where those are about 2 μB or less. Plain r²SCAN also gives moments, small or large, to many metals that have no magnetic order."], "caution": "Some of these results are doubtful; see the notes after them.", "values": {"magnetic_order": "antiferromagnetic", "kind_of_order_is_decided_in_this_method": true, "net_moment_μB_per_formula_unit": 0.0, "site_moments_μB": {"Co": [1.02, -1.02]}, "list_of_orders": [{"order": "spins opposed in none of the Co–Co pairs at 2.77 Å and all at 9.94 Å (0.6 μB on Co)", "energy_meV_per_magnetic_atom": -0.1}, {"order": "parallel spins (0.6 μB on Co)", "energy_meV_per_magnetic_atom": 0}, {"order": "spins opposed in none of the Co–Co pairs at 2.77 Å and half at 9.94 Å (0.6 μB on Co)", "energy_meV_per_magnetic_atom": 0.0}, {"order": "spins opposed in half of the Co–Co pairs at 2.77 Å and half at 9.94 Å", "energy_meV_per_magnetic_atom": 2.4}, {"order": "the ground state's order (spins opposed in half of the Co–Co pairs at 2.77 Å and none at 9.94 Å)", "energy_meV_per_magnetic_atom": 5.7}, {"order": "spins opposed in all of the Co–Co pairs at 2.77 Å and none at 9.94 Å (0.5 μB on Co)", "energy_meV_per_magnetic_atom": 82}]}, "structure": {"origin_choice": 2, "cell": {"a": 3.905, "c": 9.971}, "sites": [["Ca", "2c", 0.25, 0.25, 0.2655], ["Co", "2a", 0.75, 0.25, 0], ["As", "2b", 0.75, 0.25, 0.5], ["As", "2c", 0.25, 0.25, 0.8736]], "relaxed_in": "r²SCAN", "starting_structure": "a calculated one from the Alexandria database"}, "ground_state": {"method": "r²SCAN", "program": "dft", "energy_above_hull_meV_per_atom": 58}, "notes_on_the_results": {"notes": ["By their coarse meshes of k-points, the list's energies can be several meV off.", "Spins are opposed in half of the Co–Co pairs at 2.76 Å and in all at 3.91 Å. The spins form alternating (110) layers, 2.8 Å apart.", "This is the lowest state found from 13 collinear starts. The list's distances and energies, per Co, are from rougher runs with fewer k-points, on the structure relaxed from parallel spins. With the two compared states relaxed and with the full k-points, this state lies 7.6 meV per Co below parallel spins. The order that is lowest in the list has no final run to set against this one, so the pattern of the opposed spins is in doubt. The list leaves out further states, from +6.0 up.", "In its magnetic order, a distortion strains the crystal by up to 1.2%, which is averaged out in the structure that is given."]}}